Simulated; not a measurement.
{"fragment": "Al(CH3)3Cl", "formula": "AlC3H9Cl", "face": "η₂-CuAl(001)", "about": "Part of a network of reactions for the thermal atomic layer deposition of CuAl on itself. The slab was cut from the crystal at rev-vdW-DF2's lattice (a = 12.064, b = 4.085, c = 6.914 Å), and is 11.3 Å thick, with its lowest 70% of atoms held and Al and Cu outermost. That cell is monoclinic, with β = 124.9°. In rev-vdW-DF2 it had the lowest surface energy of 43 endings of 6 low-index faces that aren't polar, each in its smallest cell, at chemical potentials midway between those of the film's equilibria with its two neighbouring solids. In rev-vdW-DF2's tests of this slab with Cl, CO and an adatom, a finer k-mesh than the energies' moved an energy of adsorption by up to 0.02 eV (1.6%), a wider cell (where the site was the same) by 0.01 eV (1.1%), and more held layers by 0.05 eV (3.6%), where the percentages are of those energies' mean size. The film is taken to be this form of the crystal, though it may grow in another, or be amorphous.", "method": "Plane-wave PAW DFT. rev-vdW-DF2 made the structures and vibrations, from starts that learned potentials proposed, and r²SCAN+rVV10, optB88-vdW and RPBE are single points on those structures. optB88-vdW is close kin to rev-vdW-DF2, so their agreement shows little, and RPBE has no dispersion, so it binds large fragments too weakly. A star marks what is adsorbed. Each fragment is alone in its cell on a clean face, where a film that grows is crowded and rough. Energies are electronic, with no zero-point energy unless they say so. The slab is Al60Cu55, with its lowest 80 atoms held, in a cell of 1.23 nm² by 30 Å, with a dipole correction. Its k-mesh is 2×2 shifted for structures and 3×3 shifted for energies, which are extrapolated from a Gaussian smearing of 0.2 eV. Each energy had a search for lower electronic states. rev-vdW-DF2's also tested for a magnet, and the other methods have spin only where it found one. Free molecules and solids were relaxed in rev-vdW-DF2 too, in cells and meshes of their own, and each method has one cutoff for them and the slab. Atoms count as bonded within 1.22 times the sum of their covalent radii plus 0.1 Å, and hollows of different stacking aren't told apart. Wavenumbers are with the slab held still, so by the reduced mass the stretch of a bond to one of its atoms is too low, by up to about half where that atom is much the lighter.", "search": "The learned potential PET-MAD relaxed 112 starts, which were made by docking it at random sites. It then tried 96 changes to the lowest. Another learned potential relaxed 144 more starts. DFT relaxed 5 of the proposed structures.", "known_errors": ["Against 9 binding energies of H, O and small molecules on Ru, Rh and Ir, derived from measurements, the mean absolute error was 0.33 eV (29% of the mean size) in rev-vdW-DF2, 0.49 (43%) in r²SCAN+rVV10, 0.33 (29%) in optB88-vdW and 0.29 (25%) in RPBE. In rev-vdW-DF2, all of them were too strong. RPBE's error is mostly that of NH₃ and two alkanes, which it binds too weakly or not at all. In rev-vdW-DF2, 7 differences between them of over 0.2 eV (0.61 on average) were 25% off, and 100% had the right sign. So rev-vdW-DF2 missed our pass mark (0.2 eV and 25%, with differences under 50% off and 85% right in sign). Trends between faces are barely tested. No measured case had a halogen, a precursor or a large ligand, or was on Mo or a compound.", "In all 26 whole reactions that were checked against tabulated enthalpies (of metal halides, carbonyls and RuO₄), all four methods put the way from the gaseous precursor to the film too far uphill, by a mean 1.6 to 1.9 eV a molecule (47% to 57% of the mean size). Their spread doesn't show this error, and how it's shared among the steps is unknown.", "A random 75 early fragments were searched again, about three times as hard and from another seed. In rev-vdW-DF2 that found a state over 0.1 eV lower (3% of a mean formation energy) in 6 of them, by at most 0.8 eV. The larger ones among them had had about 50 to 65 starts on PET-MAD, where later ones have 112."], "first_starts_that_became_something_else_on_PET-MAD": {"Al(CH3)2Cl* + CH3*": 52, "Al(CH3)3* + Cl*": 6}, "formation_energy_eV": {"reaction": "Al(solid) + 3 CH4(g) + HCl(g) → Al(CH3)3Cl* + 2 H2(g)", "rev-vdW-DF2": -0.77, "r²SCAN+rVV10": -0.83, "optB88-vdW": -1.13, "RPBE": 0.38, "range": "1.51 eV, 194% of their mean size (0.36 eV without RPBE)", "signs": "differ, but only by RPBE's"}, "in_rev-vdW-DF2": {"bonded": "C to 1 Al; Cl to 1 Al", "bonds_to_the_slab_Å": {"C10–Al(s)": [2.07], "Cl14–Al(s)": [2.45]}, "own_bonds_Å": {"Al1–C2": 1.96, "Al1–C6": 1.96, "Al1–C10": 2.24, "Al1–Cl14": 2.31}, "bader_charge_e": -0.86, "bader_charges_e": {"Al1": 2.28, "C2": -0.73, "C6": -0.71, "C10": -0.88, "Cl14": -0.88}, "work_function_eV": {"clean": 4.09, "with_it": 4.01}, "largest_move_of_a_slab_atom_Å": 0.29, "poses_and_their_eV_above_it_on_the_structures_mesh": [["C to 1 Al; Cl to 1 Al", 0.0], ["C to 1 Al; Cl to 1 Al", 0.03], ["Al to 3 Al and 1 Cu; C to 1 Al (×2); Cl to 1 Al", 0.07], ["C to 1 Al; Cl to 1 Al", 0.09]], "structure_Å": "Al1 0.00 0.00 3.76; C2 -0.28 1.93 3.87; H3 0.41 2.39 4.59; H4 -1.31 2.18 4.20; H5 -0.12 2.43 2.90; C6 0.05 -1.25 5.26; H7 0.83 -0.96 5.98; H8 0.27 -2.28 4.94; H9 -0.91 -1.27 5.80; C10 -1.36 -0.84 2.19; H11 -0.92 0.11 1.84; H12 -2.30 -0.76 2.74; H13 -0.69 -1.67 2.47; Cl14 1.86 -0.42 2.45; Al(s) -1.72 -1.45 0.24; Al(s) 1.68 0.18 0.08"}, "run_times": ["a search for a fragment's poses with the learned potential PET-MAD (129 atoms): 1,496 s on 16 vCPUs (Intel Xeon).", "relaxations with a learned potential, and not DFT (129 atoms): 36 s on one shared H100.", "rev-vdW-DF2 relaxation of a slab, 6 runs (115 to 129 atoms): 109 to 770 s each on 16 vCPUs (AMD EPYC, Intel Xeon).", "rev-vdW-DF2 single point on a slab, with a search for lower electronic states, 4 runs (115 to 129 atoms): 36 to 521 s each on 16 vCPUs (AMD EPYC).", "r²SCAN+rVV10 single point on a slab, with a search for lower electronic states, 2 runs (115 to 129 atoms): 228 to 586 s each on 16 vCPUs (AMD EPYC, Intel Xeon).", "optB88-vdW single point on a slab, with a search for lower electronic states, 2 runs (115 to 129 atoms): 135 to 185 s each on 16 vCPUs (Intel Xeon).", "RPBE single point on a slab, with a search for lower electronic states, 2 runs (115 to 129 atoms): 85 to 106 s each on 16 vCPUs (AMD EPYC, Intel Xeon).", "rev-vdW-DF2 force constants of an adsorbate by finite differences in the DFT code, 3 runs (129 atoms): 874 to 2,457 s each on 16 vCPUs (AMD EPYC, Intel Xeon)."]}